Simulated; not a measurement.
{"formula": "C3H7ClOSn", "space_group": "P2_1/c", "property": "refractive index and optical absorption", "method": {"name": "r²SCAN+rVV10 by independent particles, moved to HSE06's gap, without excitons, local fields, phonons or spin–orbit coupling", "program": "dft", "known_error": "In our tests on three crystals of molecules or rare-gas atoms the refractive index was 6 to 9% too high, partly because their relaxed cells are denser than the measured ones."}, "notes": ["The onsets rest on HSE06's gap, which is too narrow in such crystals, and leave out excitons, which lower a real edge and so take back much of that error, or reverse it. In our two tests, that gap lay 0.3 and 0.4 eV above the measured edge of absorption.", "Coordinates of k are in the reciprocal axes of the conventional cell.", "The remaining notes are on the crystal's structure and ground state.", "In a crystal of molecules, the gap in r²SCAN+rVV10 was typically 35 to 45% narrower than by G₀W₀ in our tests."], "values": {"refractive_index_at_long_wavelengths": 1.8, "electronic_permittivity": 3.22, "refractive_index_at_589_nm": 1.84, "refractive_index_at_589_nm_by_polarisation": {"along b": 1.81, "along a": 1.84, "perpendicular to the ab plane": 1.87}, "birefringence_at_long_wavelengths": 0.044, "birefringence_at_589_nm": 0.054, "abbe_number": 25, "onset_of_direct_absorption_at_1_per_μm_eV": 4.35, "onset_above_band_gap_eV": 0.24, "onset_of_direct_absorption_at_10_per_μm_eV": 4.58, "direct_absorption_at_589_nm_per_μm": 0, "efficiency_of_an_ideal_solar_cell_0.5_μm_thick_by_direct_absorption_percent": 0.0}, "structure": {"cell": {"a": 8.994, "b": 10.096, "c": 6.545, "beta": 105.2}, "sites": [["Sn", "4e", 0.0273, 0.1063, 0.3011], ["H", "4e", 0.2879, 0.0773, 0.8975], ["H", "4e", 0.303, 0.2463, 0.6279], ["H", "4e", 0.3237, 0.6598, 0.3357], ["H", "4e", 0.3652, 0.6226, 0.0914], ["H", "4e", 0.3689, 0.1227, 0.4774], ["H", "4e", 0.4826, 0.1671, 0.7307], ["H", "4e", 0.4941, 0.5725, 0.3336], ["C", "4e", 0.2885, 0.0455, 0.7378], ["C", "4e", 0.3642, 0.152, 0.6366], ["C", "4e", 0.3727, 0.5856, 0.2506], ["O", "4e", 0.1295, 0.03, 0.6212], ["Cl", "4e", 0.1753, 0.5742, 0.6635]], "relaxed_in": "r²SCAN+rVV10", "starting_structure": "a measured one from the Crystallography Open Database"}, "ground_state": {"method": "r²SCAN+rVV10", "program": "dft", "energy_above_hull_meV_per_atom": 80, "magnetic_order": "none"}, "notes_on_the_results": {"notes": ["Every transition is moved up by 0.66 eV, which makes the least direct gap 4.11 eV, as in HSE06. That is also its band gap.", "The transition across r²SCAN+rVV10's least direct gap, at the zone-boundary point k = (0.5, 0, 0), is forbidden or nearly so: its Kane energy 2|p|²/m is under 0.01 eV. The first transition at that point whose mean Kane energy is 1 eV or more lies 0.43 eV higher.", "Some polarisation reaches 1 per μm at 4.28 eV, and at 4.78 eV all of them do, a spread of 0.50 eV. The first polarisation lies at 19° from c and the last at 30° from a, 85° apart.", "Up to 11 eV, the mean ε₂, smoothed by 0.1 eV, has peaks of 3.7 at 5.8 eV, 3.5 at 6.5 eV, 2.7 at 7.7 eV and 2.4 at 8.5 eV."]}, "run_times": {"this_property": ["HSE06 single point with band energies (52 atoms, 12 k-points, bands at 6 k-points): 53 s on 16 vCPUs (Intel Xeon).", "r²SCAN+rVV10 single point with independent-particle optics (52 atoms, 36 k-points, 18-point k-mesh for the optics, 226 bands, k·p interpolation between the k-points): 68 s on 16 vCPUs (Intel Xeon).", "r²SCAN+rVV10 single point with independent-particle optics (52 atoms, 36 k-points, 1 k-point for the optics, 75 empty bands): 36 s on 16 vCPUs (Intel Xeon).", "Together these used 42 vCPU-minutes."]}}